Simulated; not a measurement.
{"formula": "TlTbMgBr6", "space_group": "P-31c", "property": "effective masses", "method": {"name": "r²SCAN+rVV10 without spin–orbit coupling or phonons, as the bare bands' conductivity masses, averaged over each edge's carriers at 300 K", "program": "Our DFT code and BoltzTraP2 26.3.1", "known_error": "We have no test with 4f electrons in the core, and in our tests against HSE06 with spin–orbit coupling, r²SCAN's mean masses were 8% off for the electrons of 12 semiconductors and 13% off for the holes of nine, which were mostly too light."}, "notes": ["A carrier's mass is the harmonic mean over directions.", "The distance to the next band is the least at one k-point, among the states within 0.1 eV of the edge.", "Spin–orbit coupling on its heavy atoms can change the masses markedly.", "Real 4f levels, which are left out, can lie within the gap, and then take the place of a band edge.", "The remaining notes are on the crystal's structure and ground state.", "Tb is calculated as trivalent, with its 4f electrons held in the core, so their moment and levels are left out. Its PAW file is pslibrary's, regenerated with an added f projector that was set by agreement with VASP.", "The gap in r²SCAN+rVV10 is usually too narrow, but the 4f levels that are left out, above all Pr's and Tb's, can really lie inside a wide gap, and make the real one narrower still.", "With spin–orbit coupling a gap in r²SCAN+rVV10 is usually too narrow, so it needn't be nearer the real one than the gap without.", "The ground state's values with spin–orbit coupling are our DFT code's without it, plus the changes that VASP finds in r²SCAN, since our DFT code can't add it with our PAW files that hold 4f electrons in the core."], "caution": "The crystal's structure or ground state is in some doubt; see the notes after the results.", "values": {"electron_mass_mₑ": 1.1, "electron_masses_by_direction_mₑ": {"in the ab plane": 0.87, "along c": 1.9}, "electron_density_of_states_mass_mₑ": 1.1, "effective_density_of_conduction_states_at_300_K_per_cm3": 2.7e+19, "conduction_bottom_at": "Γ", "distance_to_the_next_conduction_band_eV": 0.03, "hole_mass_mₑ": 0.87, "hole_masses_by_direction_mₑ": {"in the ab plane": 1.0, "along c": 0.67}, "hole_density_of_states_mass_mₑ": 0.83, "effective_density_of_valence_states_at_300_K_per_cm3": 1.9e+19, "valence_top_at": "Γ", "distance_to_the_next_valence_band_eV": 0.46}, "structure": {"cell": {"a": 7.103, "c": 13.893}, "sites": [["Tl", "2b", 0, 0, 0], ["Tb", "2c", "1/3", "2/3", 0.25], ["Mg", "2d", "2/3", "1/3", 0.25], ["Br", "12i", 0.0132, 0.3804, 0.636]], "relaxed_in": "r²SCAN+rVV10", "starting_structure": "a calculated one from the Alexandria database"}, "ground_state": {"method": "r²SCAN+rVV10", "program": "our DFT code", "energy_above_hull_meV_per_atom": 31, "magnetic_order_without_4f_moments": "none"}, "notes_on_the_results": {"notes": ["The remaining notes are on the crystal's structure and ground state.", "The ground state's band edges weren't searched for again with spin–orbit coupling, so its gap with that may be too wide."]}, "run_times": {"this_property": ["Our DFT code, r²SCAN+rVV10 single point with band energies, 6 runs (18 atoms, 32 k-points): from 9 s (bands at 17 k-points) to 72 s (bands at 320 k-points) on 16 vCPUs (Intel Xeon), summing to 3.1 min.", "BoltzTraP2, band interpolation and Boltzmann transport (18 atoms, 8 bands, 246 irreducible k-points): 9 s on 4 vCPUs (AMD EPYC).", "Together these used 50 vCPU-minutes."]}}